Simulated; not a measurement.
{"formula": "Pd7Pt2", "space_group": "P-31m", "property": "Bader charges", "method": {"name": "r²SCAN, with Bader's analysis of the density", "program": "our DFT code", "known_error": "In our tests on over 100 crystals, our DFT code's and VASP's mean charges of an element differed by 0.01 e in the median, and by about 0.3 e at most, in perchlorates, where our DFT code's match a calculation with all the electrons."}, "notes": ["Sites are numbered by element in the order of the structure's list, and are given only where an element's atoms differ by 0.05 e or more.", "A Bader charge is not an oxidation state: in a salt it's usually smaller, and in an alloy it also counts how the atoms share the space.", "Our own script averages the atoms' charges, and gives any maximum of the density on a bond between two like atoms of a non-metal or metalloid to those atoms.", "Electrons between the atoms, as in an electride, count as an atom's unless the density has a maximum there.", "The values leave out spin–orbit coupling.", "The remaining notes are on the crystal's structure and ground state.", "The magnetic orders were compared without spin–orbit coupling, which is strong on Pt, and can change which is lowest."], "caution": "The crystal's structure or ground state is in some doubt; see the notes after the results.", "values": {"mean_charges_e": {"Pd": 0.04, "Pt": -0.15}, "charges_of_unlike_sites_e": {"Pd1": 0.09, "Pd2": 0.04}, "mean_basin_volumes_Å3": {"Pd": 14.6, "Pt": 16.4}}, "structure": {"cell": {"a": 4.792, "c": 6.803}, "sites": [["Pd", "1a", 0, 0, 0], ["Pd", "6k", 0.3338, 0, 0.3342], ["Pt", "2c", "1/3", "2/3", 0]], "relaxed_in": "r²SCAN", "starting_structure": "a calculated one from the Alexandria database"}, "ground_state": {"method": "r²SCAN", "program": "our DFT code", "energy_above_hull_meV_per_atom": 7, "magnetic_order": "ferromagnetic"}, "notes_on_the_results": {"notes": ["The remaining notes are on the crystal's structure and ground state.", "DFT often gives a metal weak moments that the real one lacks, so this one's may not be real.", "Spin–orbit coupling takes the ground state's largest spin moment from 0.42 to 0.24 μB."]}, "run_times": {"this_property": ["Our DFT code, r²SCAN single point with Bader charges (9 atoms, 648 k-points, spin-polarised): 27 s on 16 vCPUs (AMD EPYC)."]}}